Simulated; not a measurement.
{"formula": "CsGdCoO3", "space_group": "Cmcm", "property": "orbital make-up of the electronic states", "method": {"name": "r²SCAN+U (U = 2.3 eV on Co), with Löwdin's projections of the states", "program": "our DFT code", "known_error": "In our tests on eleven compounds of Cr to Ni, VASP's U, which acts on other orbitals than our DFT code's, gave the d states 1 to 9 points more of the valence edge, in one made the lowest empty state another band's, and moved the d states' centre up by up to 0.4 eV and the anion's p down by up to 0.6 in the five where those were compared, while another choice of orbitals often changes a share by 10 to 60% of itself."}, "notes": ["Our DFT code projects the states on free atoms' orbitals, made orthogonal by Löwdin's method, and our own script averages over energy, so counts and shares are approximate.", "A shell's centre is the mean energy of the middle 80% of its filled states, over all its element's atoms, and its marks are the means around their 10% and 90% points. Its count includes its share of the bonds, so a formally empty shell has one too.", "What a shell has below the lowest energy that is counted, as in the 2s bands of N, O and F, is left out, so its count can be short.", "r²SCAN puts Gd's filled 4f states about 3 eV too high, and its empty ones too low.", "Energies are from the valence-band top, and states are counted down to −12 eV, or −17 for Cs 5p. A shell may have gaps between its marks, so its centre is a mean and needn't be a level. Weight in a distant band can pull a mark far out, and the centre too.", "The U lowers the filled states of the shell that it acts on and raises the empty ones, so these figures depend on its size.", "The shares of the highest filled and the lowest empty state are means over any states that are degenerate with them. Those within 0.3 eV can differ, since a flatter band nearby can outweigh that state.", "The rest of the states lies in shells that aren't named, such as most elements' outer s, or in no orbital, as between the atoms. Most metals' empty p shells aren't projected on, so their neighbours' counts and shares take in part of that weight.", "The empty d shell of Cs isn't projected on, so the other atoms' shares take in part of that weight.", "The d shell of Gd is wide enough to take in part of the neighbours' states, so its weight in the filled states can be too high.", "These states are calculated without spin–orbit coupling, which would split Cs 5p and Gd 4f.", "The remaining notes are on the crystal's structure and ground state.", "In our tests on oxides, the gap in r²SCAN with a U missed measured ones by 0.5 eV on average, and was about as often too wide as too narrow.", "r²SCAN+U can choose the wrong magnetic order, or give one to a crystal that really has none."], "caution": "The crystal's structure or ground state is in some doubt; see the notes after the results.", "values": {"filled_shells": {"Cs 5p": {"electrons_per_atom": 5.9, "centre_eV": -8.42, "lower_mark_eV": -9.1, "upper_mark_eV": -7.7}, "Gd 5d": {"electrons_per_atom": 1.3, "centre_eV": -3.29, "lower_mark_eV": -5.2, "upper_mark_eV": -1.6}, "Gd 4f": {"electrons_per_atom": 7.1, "centre_eV": -3.08, "lower_mark_eV": -3.5, "upper_mark_eV": -2.4}, "Co 3d": {"electrons_per_atom": 7.2, "centre_eV": -3.37, "lower_mark_eV": -5.4, "upper_mark_eV": -0.7}, "O 2p": {"electrons_per_atom": 5.1, "centre_eV": -2.67, "lower_mark_eV": -4.6, "upper_mark_eV": -0.9}}, "shares_within_0.3_eV_of_the_valence_band_top_percent": {"O 2p": 47, "Co 3d": 46, "Gd 4f": 3, "Gd 5d": 1, "the rest": 2}, "shares_within_0.3_eV_of_the_conduction_band_bottom_percent": {"Co 3d": 62, "Gd 5d": 27, "O 2p": 8, "the rest": 3}, "shares_of_the_highest_filled_state_percent": {"Co 3d": 48, "O 2p": 47, "Gd 4f": 2, "the rest": 2}, "shares_of_the_lowest_empty_state_percent": {"Co 3d": 61, "Gd 5d": 29, "O 2p": 7, "the rest": 3}, "other_spins_edge_below_the_valence_band_top_eV": 0.54, "other_spins_edge_above_the_conduction_band_bottom_eV": 1.26, "top_and_bottom_have_opposite_spins": false}, "structure": {"cell": {"a": 3.608, "b": 13.264, "c": 9.322}, "sites": [["Cs", "4c", 0, 0.2725, 0.25], ["Gd", "4a", 0, 0, 0], ["Co", "4c", 0, 0.5471, 0.25], ["O", "4c", 0, 0.9704, 0.25], ["O", "8f", 0, 0.3974, 0.5595]], "relaxed_in": "r²SCAN+U (U = 2.3 eV on Co)", "starting_structure": "a calculated one from the Open Quantum Materials Database"}, "ground_state": {"method": "r²SCAN+U", "program": "our DFT code", "energy_above_hull_meV_per_atom": 32, "magnetic_order": "ferrimagnetic", "kind_of_order_is_decided_in_this_method": false}, "notes_on_the_results": {"notes": ["The highest energy at which Cs 5p holds most of the states is −7.48 eV, and the next band begins 1.70 eV above that.", "The remaining notes are on the crystal's structure and ground state.", "The magnetic order is undecided, since the lowest states are too close to rank with confidence.", "The electrons with a U may settle in several states, and this is the lowest that a search found in this cell."]}, "run_times": {"this_property": ["Our DFT code, r²SCAN+U single point with density of states (12 atoms, 147 k-points, 1,536-point k-mesh for the density of states, spin-polarised): 88 s on 16 vCPUs (Intel Xeon)."]}}